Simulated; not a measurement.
{"formula": "Ta4FeCu", "space_group": "P4/mcc", "property": "magnetic ground state among collinear orders", "method": {"name": "r²SCAN", "program": "dft", "known_error": "On metals of V to Ni other than oxides and halides in our tests, it told rightly whether a magnet has a net moment or is an antiferromagnet in 82 of 96, made strong magnets' net moments 14% too large on average, and gave moments to 13 of 22 that have no magnetic order. Its competing phases and elements may have used any of our builds. Put on one zero, their energies agreed within 0.13 meV per atom in nine of ten, but about one magnetic run in fifty ended in another state."}, "notes": ["The moments are spins alone, and a site's is that within a sphere whose radius is about 0.4 of its atom's shortest bond.", "The values with spin–orbit coupling rest on a further run, with no atom moved and the spins started along c. All the others leave it out.", "r²SCAN puts the magnetic metals Cr, Fe and Co too low in energy beside many of their compounds, so one that has been made can seem unstable, most of all where that element is among its competing phases.", "Plain r²SCAN's moments in the antiferromagnetic metals that we tested were about right where the measured ones are large, but 1 to 2 μB too high where those are about 2 μB or less. Plain r²SCAN also gives moments, small or large, to many metals that have no magnetic order."], "caution": "Some of these results are doubtful; see the notes after them.", "values": {"magnetic_order": "antiferromagnetic", "kind_of_order_is_decided_in_this_method": true, "net_moment_μB_per_formula_unit": 0.0, "site_moments_μB": {"Ta": [0.05, -0.05], "Fe": [1.56, -1.56]}, "with_spin_orbit": {"sizes_of_spin_moments_μB": {"Fe": 1.55}}, "without_it_on_the_same_k_points": {"sizes_of_spin_moments_μB": {"Fe": 1.57}}, "list_of_orders": [{"order": "the ground state's order (spins opposed in none of the Fe–Fe pairs at 2.44 Å and all at 6.24 Å)", "energy_meV_per_magnetic_atom": -8.1}, {"order": "spins opposed in none of the Fe–Fe pairs at 2.44 Å and half at 6.24 Å", "energy_meV_per_magnetic_atom": -5.5}, {"order": "parallel spins", "energy_meV_per_magnetic_atom": 0}, {"order": "spins opposed in half of the Fe–Fe pairs at 2.44 Å and half at 6.24 Å", "energy_meV_per_magnetic_atom": 110}, {"order": "spins opposed in all of the Fe–Fe pairs at 2.44 Å and none at 6.24 Å (0.5 μB on Fe)", "energy_meV_per_magnetic_atom": 205}]}, "structure": {"cell": {"a": 6.246, "c": 4.869}, "sites": [["Ta", "8m", 0.1534, 0.3362, 0], ["Fe", "2a", 0, 0, 0.25], ["Cu", "2c", 0.5, 0.5, 0.25]], "relaxed_in": "r²SCAN", "starting_structure": "a calculated one from the Alexandria database"}, "ground_state": {"method": "r²SCAN", "program": "dft", "energy_above_hull_meV_per_atom": 39}, "notes_on_the_results": {"notes": ["By their coarse meshes of k-points, the list's energies can be several meV off.", "Spins are parallel out to 4.87 Å, and opposed in all of the Fe–Fe pairs at 6.25 Å and in all at 6.70 Å. The spins form alternating (110) layers, 4.4 Å apart.", "This is the lowest state found from 15 collinear starts. The list's distances and energies, per Fe, are from rougher runs with fewer k-points, on the structure relaxed from parallel spins. With the two compared states relaxed and with the full k-points, this state lies 8.6 meV per Fe below parallel spins. The list leaves out further states, from +111 up."]}}